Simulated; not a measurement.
{"formula": "Pt2InSi2", "space_group": "C2/m", "property": "plasma frequency and Fermi velocity", "method": {"name": "r²SCAN", "program": "The DFT code and BoltzTraP2 26.3.1", "known_error": "In our tests on 28 metals, its plasma frequencies missed the measured ones by 13% in the median and were mostly too high, most of all in the magnets Fe and FeSn, at 1.7 and 2.6 times the measured."}, "notes": ["BoltzTraP2 interpolated the bands from 664 irreducible k-points. The sums over the Fermi surface are at 300 K, without spin–orbit coupling. The plasma frequency is Drude's, unscreened. All electrons are taken to have one mean free path λ, which isn't calculated. Correlations that make electrons heavier are left out."], "structure": {"cell": {"a": 5.637, "b": 6.845, "c": 4.819, "beta": 112.81}, "sites": [["Pt", "4g", 0, 0.2082, 0], ["In", "2c", 0, 0, 0.5], ["Si", "4i", 0.3994, 0, 0.2274]], "relaxed_in": "r²SCAN", "starting_structure": "a calculated one from the Alexandria database"}, "values": {"plasma_frequency_eV": 4.9, "rms_fermi_velocity_1e5_m_per_s": 8.41, "resistivity_times_mean_free_path_1e-16_ohm_m2": 17.7, "lowest_plasma_frequency_eV": 4.46, "highest_plasma_frequency_eV": 5.36, "resistivity_times_mean_free_path_along_best_axis_1e-16_ohm_m2": 14.9, "resistivity_times_mean_free_path_along_worst_axis_1e-16_ohm_m2": 22.3}, "ground_state": {"method": "r²SCAN", "program": "dft", "energy_above_hull_meV_per_atom": 73, "magnetic_order": "none"}, "notes_on_the_results": {"notes": ["The plasma frequency is 5.36 eV along b, 4.83 at 8° from [10−1] and 4.46 along [101], with a root mean square of 4.90. On their own k-mesh, these sums have 0.22 states per eV and atom at the Fermi level.", "The resistivity times λ is 14.9 × 10⁻¹⁶ Ω m² along b, 17.5 at 4° from [10−1] and 22.3 at 13° from [101], with a harmonic mean of 17.7."]}, "run_times": {"this_property": ["r²SCAN single point with band energies, 2 runs (5 atoms, 504 k-points): 14 s (bands at 238 k-points) and 16 s (bands at 320 k-points) on 4 vCPUs (AMD EPYC).", "r²SCAN single point with band energies (5 atoms, 504 k-points, bands at 664 k-points): 9 s on 16 vCPUs (AMD EPYC).", "BoltzTraP2, band interpolation and Boltzmann transport, 2 runs (5 atoms, 3 bands): 8 s (238 irreducible k-points) and 8 s (664 irreducible k-points) on 4 vCPUs (AMD EPYC).", "Together these used 5.5 vCPU-minutes."]}}